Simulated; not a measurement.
{"formula": "Sr2IrAl", "space_group": "R3m", "property": "electric field gradients and quadrupole couplings", "method": {"name": "r²SCAN+rVV10", "program": "dft", "known_error": "These runs use's own PAW data, which differ from the ground state's."}, "notes": ["The gradients are for atoms at rest. Vzz is the tensor's principal value of largest size. A coupling is the size of eQVzz/h, for the isotope's tabulated quadrupole moment Q (Stone, IAEA, INDC(NDS)-0833, 2021). A site's number counts its element's sites in the structure's order.", "Spin–orbit coupling is left out, which can move the gradients at and beside Ir. In our tests it moved some heavy elements' by next to nothing, and Bi's in Bi₂Se₃ by over half."], "caution": "Some of these results are doubtful; see the notes after them.", "values": {"sites": {"Sr1": {"Vzz_1e21_V_per_m2": -2.41, "asymmetry": 0.0, "isotope": "87Sr", "quadrupole_coupling_size_MHz": 17.8, "highest_NQR_line_MHz": 2.96}, "Sr2": {"Vzz_1e21_V_per_m2": -2.32, "asymmetry": 0.0, "isotope": "87Sr", "quadrupole_coupling_size_MHz": 17.1, "highest_NQR_line_MHz": 2.86}, "Ir": {"Vzz_1e21_V_per_m2": 8.83, "asymmetry": 0.0, "Vzz_axis": "along c", "isotope": "191Ir", "quadrupole_coupling_size_MHz": 174, "highest_NQR_line_MHz": 87.1}, "Al": {"Vzz_1e21_V_per_m2": 3.75, "asymmetry": 0.0, "isotope": "27Al", "quadrupole_coupling_size_MHz": 13.3, "highest_NQR_line_MHz": 3.99}}}, "structure": {"cell": {"a": 4.265, "c": 24.862}, "sites": [["Sr", "3a", 0, 0, 0], ["Sr", "3a", 0, 0, 0.1732], ["Ir", "3a", 0, 0, 0.4197], ["Al", "3a", 0, 0, 0.7533]], "relaxed_in": "r²SCAN+rVV10", "starting_structure": "a calculated one from the Alexandria database"}, "ground_state": {"method": "r²SCAN+rVV10", "program": "dft", "energy_above_hull_meV_per_atom": 58, "magnetic_order": "none"}, "notes_on_the_results": {"notes": ["By Löwdin's projections in the DFT code, Ir's d orbitals hold 8.31 electrons, and dxy + dx²−y² − (dxz + dyz)/2 − dz² is −0.11, with z along the axis of Vzz. These counts move charge from anions to cations, so they compare only between sites with like neighbours, and to about 0.03 electron. A positive imbalance makes Vzz more positive, but uneven p orbitals, which aren't counted, often outweigh it.", "The gradient at Ir is less sure than the known error says.", "At Sr1, Sr2 and Al, a coarser mesh of k-points may change the gradient by up to a quarter, or by 0.04 × 10²¹ V/m² where it is small."]}, "run_times": {"this_property": ["r²SCAN+rVV10 single point with electric field gradients (4 atoms, 8,788 k-points): 3.0 min on 4 vCPUs (Intel Xeon).", "r²SCAN+rVV10 single point with electric field gradients on a coarser k-mesh as a check (4 atoms, 3,200 k-points): 76 s on 4 vCPUs (Intel Xeon).", "r²SCAN+rVV10 single point (4 atoms, 2,048 k-points): 40 s on 4 vCPUs (AMD EPYC).", "Together these used 20 vCPU-minutes."]}}